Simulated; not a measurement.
{"formula": "NiPu2ZrS5", "space_group": "Cmc2_1", "property": "electric field gradients and quadrupole couplings", "method": {"name": "r²SCAN", "program": "our DFT code", "known_error": "In our tests on 74 crystals, none a known magnet or with a U, 83 quadrupole couplings lay typically 10% from the measured ones, but small ones can be far off, and in four salts with nearly degenerate d orbitals Fe's Mössbauer splittings were mostly 1.6 to 3 times too large."}, "notes": ["The gradients are for atoms at rest. Vzz is the tensor's principal value of largest size. A coupling is the size of eQVzz/h, for the isotope's tabulated quadrupole moment Q (Stone, IAEA, INDC(NDS)-0833, 2021). A site's number counts its element's sites in the structure's order.", "Spin–orbit coupling is left out, which can move the gradients at and beside Pu. In our tests it moved some heavy elements' by next to nothing, and Bi's in Bi₂Se₃ by over half.", "The gradient at Ni is less sure than the known error says. In our repeats of gradients over 0.3 × 10²¹ V/m² that passed our other checks, our DFT code's and VASP's sizes differed by over a quarter at 17 of 48 sites of Ni and 12 of 44 of Ir, against 4% of all others.", "The gradients are those of the magnetic state, whose order, uneven filling of the orbitals or slight distortion can give a site a gradient or an asymmetry that the structure's symmetry forbids. Where it makes a site's atoms differ, the largest is given. An NQR line leaves out the hyperfine field of that order, which would split it.", "The remaining notes are on the crystal's structure and ground state.", "A partly filled 5f shell has several states in r²SCAN, and a calculation can end in one that is up to 0.1 eV per atom above the lowest, with another gap and another ranking of the magnetic orders. In our tests, r²SCAN's volumes for metals with moments on plutonium ran from 6% too small to 10% too large.", "The ground state's moments on plutonium are the spins alone, without the orbital moments that spin–orbit coupling brings. The real moments on plutonium, and their order, may be quite different, and in many such metals they vanish.", "DFT can miss strong correlation in the 5f bands of plutonium, so the real states at the Fermi level may be quite different.", "r²SCAN can give a metal moments that are too large, or that the real one lacks, and can choose the wrong order."], "caution": "Some of these results are doubtful; see the notes after them.", "structure": {"cell": {"a": 3.737, "b": 16.276, "c": 11.587}, "sites": [["Ni", "4a", 0, 0.0632, 0], ["Pu", "4a", 0, 0.3791, 0.2771], ["Pu", "4a", 0, 0.3934, 0.9254], ["Zr", "4a", 0, 0.3242, 0.5992], ["S", "4a", 0, 0.0001, 0.8324], ["S", "4a", 0, 0.1606, 0.5984], ["S", "4a", 0, 0.193, 0.9442], ["S", "4a", 0, 0.1943, 0.2581], ["S", "4a", 0, 0.4775, 0.597]], "relaxed_in": "r²SCAN", "starting_structure": "a calculated one from the Alexandria database"}, "values": {"sites": {"Ni": {"Vzz_1e21_V_per_m2": 2.68, "asymmetry": 0.36, "isotope": "61Ni", "quadrupole_coupling_size_MHz": 10.5, "highest_NQR_line_MHz": 5.36}, "Pu1": {"Vzz_1e21_V_per_m2": null}, "Pu2": {"Vzz_1e21_V_per_m2": null}, "Zr": {"Vzz_1e21_V_per_m2": -4.03, "asymmetry": 0.79, "isotope": "91Zr", "quadrupole_coupling_size_MHz": 17.1, "highest_NQR_line_MHz": 4.69}, "S1": {"Vzz_1e21_V_per_m2": 3.56, "asymmetry": 0.2, "Vzz_axis": "towards a neighbouring Ni", "isotope": "33S", "quadrupole_coupling_size_MHz": 5.97, "highest_NQR_line_MHz": 3.01}, "S2": {"Vzz_1e21_V_per_m2": -1.47, "asymmetry": 0.76, "Vzz_axis": "towards a neighbouring Zr", "isotope": "33S", "quadrupole_coupling_size_MHz": 2.47, "highest_NQR_line_MHz": 1.35}, "S3": {"Vzz_1e21_V_per_m2": 3.32, "asymmetry": 0.32, "Vzz_axis": "towards a neighbouring Ni", "isotope": "33S", "quadrupole_coupling_size_MHz": 5.57, "highest_NQR_line_MHz": 2.83}, "S4": {"Vzz_1e21_V_per_m2": -2.79, "asymmetry": 0.08, "Vzz_axis": "at 72° to its shortest bond (to Zr)", "isotope": "33S", "quadrupole_coupling_size_MHz": 4.69, "highest_NQR_line_MHz": 2.35}, "S5": {"Vzz_1e21_V_per_m2": -4.02, "asymmetry": 0.57, "Vzz_axis": "at 85° to its shortest bond (to Ni)", "isotope": "33S", "quadrupole_coupling_size_MHz": 6.74, "highest_NQR_line_MHz": 3.55}}}, "ground_state": {"method": "r²SCAN", "program": "our DFT code", "energy_above_hull_meV_per_atom": 2, "magnetic_order": "antiferromagnetic", "kind_of_order_is_decided_in_this_method": false}, "notes_on_the_results": {"notes": ["In 10²¹ V/m², Vzz comes out as −24.4 (asymmetry 0.49) at Pu1 and +20.8 (asymmetry 1.00) at Pu2. That isn't given as a value, since the f shell may be partly filled, and this calculation can't be relied on for which of its orbitals are filled.", "By Löwdin's projections, S1's p orbital along the axis of Vzz holds 1.48 electrons, and the two across it 1.50 each on average; S3's p orbital along the axis of Vzz holds 1.51 electrons, and the two across it 1.54 each on average; S5's p orbital along the axis of Vzz holds 1.55 electrons, and the two across it 1.52 each on average. These counts move charge from anions to cations, so they compare only between sites with like neighbours, and to about 0.03 electron. In our tests an imbalance of under 0.2 electron followed the gradient poorly.", "At Ni and Zr, a coarser mesh of k-points may change the gradient by up to a quarter, or by 0.04 × 10²¹ V/m² where it is small.", "Where the asymmetry is near 1, Vzz's sign and axis say little.", "The remaining notes are on the crystal's structure and ground state.", "The magnetic order is undecided, since the lowest states are too close to rank with confidence.", "The ground state's bands, in r²SCAN, touch or overlap only slightly, and that functional can close a real gap.", "Spin–orbit coupling takes the ground state's density of states at the Fermi level from 0.09 to 0.20 per eV per atom."]}, "run_times": {"this_property": ["Our DFT code, r²SCAN single point with electric field gradients, 2 runs (18 atoms, spin-polarised): 2.6 min (270 k-points) and 21 min (640 k-points) on 16 vCPUs.", "Our DFT code, r²SCAN single point (18 atoms, 270 k-points, spin-polarised): 3.7 min on 16 vCPUs (AMD EPYC).", "Together these used 7.3 vCPU-hours."]}}